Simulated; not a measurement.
{"series": "Core levels of the products of the adsorption of Zr(NMe2)4 on hydroxylated HfO₂", "what_changes": "its form and face", "about": "These values are gathered from the members' own records, and the series may have further members that aren't given here. A pair of members is compared in the methods that have both. The methods disagree on it if two put it in opposite orders, each by more than any stated margin, and it's otherwise too close to tell if one is within that margin. Signs are counted likewise. A percentage is null where the mean size is within the margin. Agreement between methods doesn't show that they're right.", "quantities": [{"quantity": "Zr 3d5/2 binding energy from the clean face's vacuum level, in eV", "methods_and_checks": ["Plane-wave PAW DFT in VASP 6.6.1, as the difference of total energies with and without a core hole, corrected on a surface for the hole's periodic images. Each functional takes the same structure, which r²SCAN+rVV10 in our DFT code relaxed, mostly from a learned potential's proposal. Each element's binding energies are tied to one measured line, so the functionals' agreement on their size shows little, and it's their changes between members that test them. The runs have a frozen core, and on our test molecules r²SCAN's 2p shifts of Al, Si, P and S were on average 6 to 7% larger than all-electron PySCF's, by up to 0.6 eV, and some metals' were off by as large a share or more. A small shift whose initial- and final-state parts nearly cancel can be off by a larger one. A member with unlike atoms of an element gives the sort that its note names. Unless the quantity names an element, that atom can be of another element from one member to the next, as the one that binds comes first. Outside metals each face has its own zero, its vacuum level, so a change of binding energy between faces includes that of their potentials, and spectra wouldn't show it as it stands. Members can differ in their site and coverage, and their own records have the known errors."], "members": [{"member": "hydroxylated monoclinic HfO₂(-111), with 2.3 terminal OH and 2.3 bridging OH per nm²", "note": "3d5/2 of Zr in C6H18N3Zr, bonded to 3 N, and to 2 O of the surface; its sort is unchecked against measurements", "r²SCAN": 185.76, "HSE06": 185.78, "PBEsol": 185.46}, {"member": "hydroxylated monoclinic HfO₂(001), with 7.6 bridging OH per nm²", "note": "3d5/2 of Zr in C8H26N4Zr, bonded to 4 N, and to 2 O of the surface; its sort is unchecked against measurements", "r²SCAN": 186.44, "HSE06": 186.5, "PBEsol": 186.04}, {"member": "amorphous HfO₂ with 6.7 OH per nm²", "note": "3d5/2 of Zr in C8H25N4Zr, bonded to 4 N, and to 2 O of the surface; its sort is unchecked against measurements", "r²SCAN": 185.84, "HSE06": 185.91, "PBEsol": 185.44}], "agreement": {"margin": 0.1, "all methods": {"on_each_member's_sign": {"agree": 3, "disagree": 0}, "on_each_pair's_order": {"agree": 2, "disagree": 0, "too_close_to_tell": 1}}, "HSE06 against r²SCAN": {"on_each_member's_sign": {"agree": 3, "disagree": 0}, "on_each_pair's_order": {"agree": 2, "disagree": 0, "too_close_to_tell": 1}, "mean_difference": 0.05, "mean_absolute_difference_as_percent_of_the_mean_size": 0.0, "mean_absolute_difference_in_changes_between_members_as_percent_of_their_mean_size": 7.4}, "PBEsol against r²SCAN": {"on_each_member's_sign": {"agree": 3, "disagree": 0}, "on_each_pair's_order": {"agree": 2, "disagree": 0, "too_close_to_tell": 1}, "mean_difference": -0.367, "mean_absolute_difference_as_percent_of_the_mean_size": 0.2, "mean_absolute_difference_in_changes_between_members_as_percent_of_their_mean_size": 14.7}}}, {"quantity": "shift from free Zr(NMe2)4's Zr bonded to 4 N, in eV", "methods_and_checks": ["Plane-wave PAW DFT in VASP 6.6.1, as the difference of total energies with and without a core hole, corrected on a surface for the hole's periodic images. Each functional takes the same structure, which r²SCAN+rVV10 in our DFT code relaxed, mostly from a learned potential's proposal. Each element's binding energies are tied to one measured line, so the functionals' agreement on their size shows little, and it's their changes between members that test them. The runs have a frozen core, and on our test molecules r²SCAN's 2p shifts of Al, Si, P and S were on average 6 to 7% larger than all-electron PySCF's, by up to 0.6 eV, and some metals' were off by as large a share or more. A small shift whose initial- and final-state parts nearly cancel can be off by a larger one. A member with unlike atoms of an element gives the sort that its note names. Unless the quantity names an element, that atom can be of another element from one member to the next, as the one that binds comes first. Outside metals each face has its own zero, its vacuum level, so a change of binding energy between faces includes that of their potentials, and spectra wouldn't show it as it stands. Members can differ in their site and coverage, and their own records have the known errors."], "members": [{"member": "hydroxylated monoclinic HfO₂(-111), with 2.3 terminal OH and 2.3 bridging OH per nm²", "note": "3d5/2 of Zr in C6H18N3Zr, bonded to 3 N, and to 2 O of the surface; counted from free Zr(NMe2)4's Zr bonded to 4 N; its sort is unchecked against measurements", "r²SCAN": 0.55, "HSE06": 0.56, "PBEsol": 0.53}, {"member": "hydroxylated monoclinic HfO₂(001), with 7.6 bridging OH per nm²", "note": "3d5/2 of Zr in C8H26N4Zr, bonded to 4 N, and to 2 O of the surface; counted from free Zr(NMe2)4's Zr bonded to 4 N; its sort is unchecked against measurements", "r²SCAN": 1.22, "HSE06": 1.28, "PBEsol": 1.11}, {"member": "amorphous HfO₂ with 6.7 OH per nm²", "note": "3d5/2 of Zr in C8H25N4Zr, bonded to 4 N, and to 2 O of the surface; counted from free Zr(NMe2)4's Zr bonded to 4 N; its sort is unchecked against measurements", "r²SCAN": 0.62, "HSE06": 0.69, "PBEsol": 0.51}], "agreement": {"margin": 0.1, "all methods": {"on_each_member's_sign": {"agree": 3, "disagree": 0}, "on_each_pair's_order": {"agree": 2, "disagree": 0, "too_close_to_tell": 1}}, "HSE06 against r²SCAN": {"on_each_member's_sign": {"agree": 3, "disagree": 0}, "on_each_pair's_order": {"agree": 2, "disagree": 0, "too_close_to_tell": 1}, "mean_difference": 0.0467, "mean_absolute_difference_as_percent_of_the_mean_size": 5.9, "mean_absolute_difference_in_changes_between_members_as_percent_of_their_mean_size": 9.0}, "PBEsol against r²SCAN": {"on_each_member's_sign": {"agree": 3, "disagree": 0}, "on_each_pair's_order": {"agree": 2, "disagree": 0, "too_close_to_tell": 1}, "mean_difference": -0.08, "mean_absolute_difference_as_percent_of_the_mean_size": 10.0, "mean_absolute_difference_in_changes_between_members_as_percent_of_their_mean_size": 13.4}}}, {"quantity": "N 1s binding energy from the clean face's vacuum level, in eV", "methods_and_checks": ["Plane-wave PAW DFT in VASP 6.6.1, as the difference of total energies with and without a core hole, corrected on a surface for the hole's periodic images. Each functional takes the same structure, which r²SCAN+rVV10 in our DFT code relaxed, mostly from a learned potential's proposal. Each element's binding energies are tied to one measured line, so the functionals' agreement on their size shows little, and it's their changes between members that test them. The runs have a frozen core, and on our test molecules r²SCAN's 2p shifts of Al, Si, P and S were on average 6 to 7% larger than all-electron PySCF's, by up to 0.6 eV, and some metals' were off by as large a share or more. A small shift whose initial- and final-state parts nearly cancel can be off by a larger one. A member with unlike atoms of an element gives the sort that its note names. Unless the quantity names an element, that atom can be of another element from one member to the next, as the one that binds comes first. Outside metals each face has its own zero, its vacuum level, so a change of binding energy between faces includes that of their potentials, and spectra wouldn't show it as it stands. Members can differ in their site and coverage, and their own records have the known errors."], "members": [{"member": "hydroxylated monoclinic HfO₂(-111), with 2.3 terminal OH and 2.3 bridging OH per nm²", "note": "1s of N in C6H18N3Zr, bonded to 2 C and Zr, and to Hf of the surface; its sort is unchecked against measurements", "r²SCAN": 403.02, "HSE06": 403.11, "PBEsol": 403.16}, {"member": "hydroxylated monoclinic HfO₂(001), with 7.6 bridging OH per nm²", "note": "1s of N in C8H26N4Zr, bonded to H, 2 C and Zr; its sort is unchecked against measurements", "r²SCAN": 404.53, "HSE06": 404.66, "PBEsol": 404.55}, {"member": "amorphous HfO₂ with 6.7 OH per nm²", "note": "1s of N in C8H25N4Zr, bonded to 2 C and Zr, and to Hf of the surface; its sort is unchecked against measurements", "r²SCAN": 402.43, "HSE06": 402.55, "PBEsol": 402.55}], "agreement": {"margin": 0.1, "all methods": {"on_each_member's_sign": {"agree": 3, "disagree": 0}, "on_each_pair's_order": {"agree": 3, "disagree": 0}}, "HSE06 against r²SCAN": {"on_each_member's_sign": {"agree": 3, "disagree": 0}, "on_each_pair's_order": {"agree": 3, "disagree": 0}, "mean_difference": 0.113, "mean_absolute_difference_as_percent_of_the_mean_size": 0.0, "mean_absolute_difference_in_changes_between_members_as_percent_of_their_mean_size": 1.9}, "PBEsol against r²SCAN": {"on_each_member's_sign": {"agree": 3, "disagree": 0}, "on_each_pair's_order": {"agree": 3, "disagree": 0}, "mean_difference": 0.0933, "mean_absolute_difference_as_percent_of_the_mean_size": 0.0, "mean_absolute_difference_in_changes_between_members_as_percent_of_their_mean_size": 5.7}}}, {"quantity": "shift from free Zr(NMe2)4's N bonded to 2 C and Zr, in eV", "methods_and_checks": ["Plane-wave PAW DFT in VASP 6.6.1, as the difference of total energies with and without a core hole, corrected on a surface for the hole's periodic images. Each functional takes the same structure, which r²SCAN+rVV10 in our DFT code relaxed, mostly from a learned potential's proposal. Each element's binding energies are tied to one measured line, so the functionals' agreement on their size shows little, and it's their changes between members that test them. The runs have a frozen core, and on our test molecules r²SCAN's 2p shifts of Al, Si, P and S were on average 6 to 7% larger than all-electron PySCF's, by up to 0.6 eV, and some metals' were off by as large a share or more. A small shift whose initial- and final-state parts nearly cancel can be off by a larger one. A member with unlike atoms of an element gives the sort that its note names. Unless the quantity names an element, that atom can be of another element from one member to the next, as the one that binds comes first. Outside metals each face has its own zero, its vacuum level, so a change of binding energy between faces includes that of their potentials, and spectra wouldn't show it as it stands. Members can differ in their site and coverage, and their own records have the known errors."], "members": [{"member": "hydroxylated monoclinic HfO₂(-111), with 2.3 terminal OH and 2.3 bridging OH per nm²", "note": "1s of N in C6H18N3Zr, bonded to 2 C and Zr, and to Hf of the surface; counted from free Zr(NMe2)4's N bonded to 2 C and Zr; its sort is unchecked against measurements", "r²SCAN": 0.18, "HSE06": 0.23, "PBEsol": 0.15}, {"member": "hydroxylated monoclinic HfO₂(001), with 7.6 bridging OH per nm²", "note": "1s of N in C8H26N4Zr, bonded to H, 2 C and Zr; counted from free Zr(NMe2)4's N bonded to 2 C and Zr; its sort is unchecked against measurements", "r²SCAN": 1.69, "HSE06": 1.78, "PBEsol": 1.54}, {"member": "amorphous HfO₂ with 6.7 OH per nm²", "note": "1s of N in C8H25N4Zr, bonded to 2 C and Zr, and to Hf of the surface; counted from free Zr(NMe2)4's N bonded to 2 C and Zr; its sort is unchecked against measurements", "r²SCAN": -0.41, "HSE06": -0.33, "PBEsol": -0.46}], "agreement": {"margin": 0.1, "all methods": {"on_each_member's_sign": {"agree": 3, "disagree": 0}, "on_each_pair's_order": {"agree": 3, "disagree": 0}}, "HSE06 against r²SCAN": {"on_each_member's_sign": {"agree": 3, "disagree": 0}, "on_each_pair's_order": {"agree": 3, "disagree": 0}, "mean_difference": 0.0733, "mean_absolute_difference_as_percent_of_the_mean_size": 9.6, "mean_absolute_difference_in_changes_between_members_as_percent_of_their_mean_size": 1.9}, "PBEsol against r²SCAN": {"on_each_member's_sign": {"agree": 3, "disagree": 0}, "on_each_pair's_order": {"agree": 3, "disagree": 0}, "mean_difference": -0.0767, "mean_absolute_difference_as_percent_of_the_mean_size": 10.1, "mean_absolute_difference_in_changes_between_members_as_percent_of_their_mean_size": 5.7}}}, {"quantity": "C 1s binding energy from the clean face's vacuum level, in eV", "methods_and_checks": ["Plane-wave PAW DFT in VASP 6.6.1, as the difference of total energies with and without a core hole, corrected on a surface for the hole's periodic images. Each functional takes the same structure, which r²SCAN+rVV10 in our DFT code relaxed, mostly from a learned potential's proposal. Each element's binding energies are tied to one measured line, so the functionals' agreement on their size shows little, and it's their changes between members that test them. The runs have a frozen core, and on our test molecules r²SCAN's 2p shifts of Al, Si, P and S were on average 6 to 7% larger than all-electron PySCF's, by up to 0.6 eV, and some metals' were off by as large a share or more. A small shift whose initial- and final-state parts nearly cancel can be off by a larger one. A member with unlike atoms of an element gives the sort that its note names. Unless the quantity names an element, that atom can be of another element from one member to the next, as the one that binds comes first. Outside metals each face has its own zero, its vacuum level, so a change of binding energy between faces includes that of their potentials, and spectra wouldn't show it as it stands. Members can differ in their site and coverage, and their own records have the known errors."], "members": [{"member": "hydroxylated monoclinic HfO₂(-111), with 2.3 terminal OH and 2.3 bridging OH per nm²", "note": "1s of C in C6H18N3Zr, bonded to 3 H and N; its sort is unchecked against measurements", "r²SCAN": 290.72, "HSE06": 290.76, "PBEsol": 290.69}, {"member": "hydroxylated monoclinic HfO₂(001), with 7.6 bridging OH per nm²", "note": "1s of C in C8H26N4Zr, bonded to 3 H and N; its sort is unchecked against measurements", "r²SCAN": 291.28, "HSE06": 291.34, "PBEsol": 291.17}, {"member": "amorphous HfO₂ with 6.7 OH per nm²", "note": "1s of C in C8H25N4Zr, bonded to 3 H and N; its sort is unchecked against measurements", "r²SCAN": 290.4, "HSE06": 290.46, "PBEsol": 290.34}], "agreement": {"margin": 0.1, "all methods": {"on_each_member's_sign": {"agree": 3, "disagree": 0}, "on_each_pair's_order": {"agree": 3, "disagree": 0}}, "HSE06 against r²SCAN": {"on_each_member's_sign": {"agree": 3, "disagree": 0}, "on_each_pair's_order": {"agree": 3, "disagree": 0}, "mean_difference": 0.0533, "mean_absolute_difference_as_percent_of_the_mean_size": 0.0, "mean_absolute_difference_in_changes_between_members_as_percent_of_their_mean_size": 2.3}, "PBEsol against r²SCAN": {"on_each_member's_sign": {"agree": 3, "disagree": 0}, "on_each_pair's_order": {"agree": 3, "disagree": 0}, "mean_difference": -0.0667, "mean_absolute_difference_as_percent_of_the_mean_size": 0.0, "mean_absolute_difference_in_changes_between_members_as_percent_of_their_mean_size": 9.1}}}, {"quantity": "shift from free Zr(NMe2)4's C bonded to 3 H and N, in eV", "methods_and_checks": ["Plane-wave PAW DFT in VASP 6.6.1, as the difference of total energies with and without a core hole, corrected on a surface for the hole's periodic images. Each functional takes the same structure, which r²SCAN+rVV10 in our DFT code relaxed, mostly from a learned potential's proposal. Each element's binding energies are tied to one measured line, so the functionals' agreement on their size shows little, and it's their changes between members that test them. The runs have a frozen core, and on our test molecules r²SCAN's 2p shifts of Al, Si, P and S were on average 6 to 7% larger than all-electron PySCF's, by up to 0.6 eV, and some metals' were off by as large a share or more. A small shift whose initial- and final-state parts nearly cancel can be off by a larger one. A member with unlike atoms of an element gives the sort that its note names. Unless the quantity names an element, that atom can be of another element from one member to the next, as the one that binds comes first. Outside metals each face has its own zero, its vacuum level, so a change of binding energy between faces includes that of their potentials, and spectra wouldn't show it as it stands. Members can differ in their site and coverage, and their own records have the known errors."], "members": [{"member": "hydroxylated monoclinic HfO₂(-111), with 2.3 terminal OH and 2.3 bridging OH per nm²", "note": "1s of C in C6H18N3Zr, bonded to 3 H and N; counted from free Zr(NMe2)4's C bonded to 3 H and N (the mean of 8 such atoms, at 290.89 eV in r²SCAN, which lie from 290.81 to 290.98); its sort is unchecked against measurements", "r²SCAN": -0.17, "HSE06": -0.16, "PBEsol": -0.17}, {"member": "hydroxylated monoclinic HfO₂(001), with 7.6 bridging OH per nm²", "note": "1s of C in C8H26N4Zr, bonded to 3 H and N; counted from free Zr(NMe2)4's C bonded to 3 H and N (the mean of 8 such atoms, at 290.89 eV in r²SCAN, which lie from 290.81 to 290.98); its sort is unchecked against measurements", "r²SCAN": 0.39, "HSE06": 0.42, "PBEsol": 0.31}, {"member": "amorphous HfO₂ with 6.7 OH per nm²", "note": "1s of C in C8H25N4Zr, bonded to 3 H and N; counted from free Zr(NMe2)4's C bonded to 3 H and N (the mean of 8 such atoms, at 290.89 eV in r²SCAN, which lie from 290.81 to 290.98); its sort is unchecked against measurements", "r²SCAN": -0.49, "HSE06": -0.46, "PBEsol": -0.53}], "agreement": {"margin": 0.1, "all methods": {"on_each_member's_sign": {"agree": 3, "disagree": 0}, "on_each_pair's_order": {"agree": 3, "disagree": 0}}, "HSE06 against r²SCAN": {"on_each_member's_sign": {"agree": 3, "disagree": 0}, "on_each_pair's_order": {"agree": 3, "disagree": 0}, "mean_difference": 0.0233, "mean_absolute_difference_as_percent_of_the_mean_size": 6.7, "mean_absolute_difference_in_changes_between_members_as_percent_of_their_mean_size": 2.3}, "PBEsol against r²SCAN": {"on_each_member's_sign": {"agree": 3, "disagree": 0}, "on_each_pair's_order": {"agree": 3, "disagree": 0}, "mean_difference": -0.04, "mean_absolute_difference_as_percent_of_the_mean_size": 11.4, "mean_absolute_difference_in_changes_between_members_as_percent_of_their_mean_size": 9.1}}}, {"quantity": "shift from the substrate's own line, of a surface atom that the species has changed, in eV", "methods_and_checks": ["Plane-wave PAW DFT in VASP 6.6.1, as the difference of total energies with and without a core hole, corrected on a surface for the hole's periodic images. Each functional takes the same structure, which r²SCAN+rVV10 in our DFT code relaxed, mostly from a learned potential's proposal. Each element's binding energies are tied to one measured line, so the functionals' agreement on their size shows little, and it's their changes between members that test them. The runs have a frozen core, and on our test molecules r²SCAN's 2p shifts of Al, Si, P and S were on average 6 to 7% larger than all-electron PySCF's, by up to 0.6 eV, and some metals' were off by as large a share or more. A small shift whose initial- and final-state parts nearly cancel can be off by a larger one. A member with unlike atoms of an element gives the sort that its note names. Unless the quantity names an element, that atom can be of another element from one member to the next, as the one that binds comes first. Outside metals each face has its own zero, its vacuum level, so a change of binding energy between faces includes that of their potentials, and spectra wouldn't show it as it stands. Members can differ in their site and coverage, and their own records have the known errors."], "members": [{"member": "hydroxylated monoclinic HfO₂(-111), with 2.3 terminal OH and 2.3 bridging OH per nm²", "note": "4f7/2 of surface Hf bonded to 6 O, and to N of the species; its sort is unchecked against measurements", "r²SCAN": -0.05, "HSE06": -0.02, "PBEsol": -0.07}, {"member": "hydroxylated monoclinic HfO₂(001), with 7.6 bridging OH per nm²", "note": "1s of surface O bonded to 2 Hf, and to Zr of the species; its sort is unchecked against measurements", "r²SCAN": 0.06, "HSE06": 0.09, "PBEsol": 0.05}, {"member": "amorphous HfO₂ with 6.7 OH per nm²", "note": "4f7/2 of surface Hf bonded to 6 O, and to N of the species; its sort is unchecked against measurements", "r²SCAN": 0.36, "HSE06": 0.41, "PBEsol": 0.3}], "agreement": {"margin": 0.1, "all methods": {"on_each_member's_sign": {"agree": 1, "disagree": 0, "too_close_to_tell": 2}, "on_each_pair's_order": {"agree": 3, "disagree": 0}}, "HSE06 against r²SCAN": {"on_each_member's_sign": {"agree": 1, "disagree": 0, "too_close_to_tell": 2}, "on_each_pair's_order": {"agree": 3, "disagree": 0}, "mean_difference": 0.0367, "mean_absolute_difference_as_percent_of_the_mean_size": 23.4, "mean_absolute_difference_in_changes_between_members_as_percent_of_their_mean_size": 4.9}, "PBEsol against r²SCAN": {"on_each_member's_sign": {"agree": 1, "disagree": 0, "too_close_to_tell": 2}, "on_each_pair's_order": {"agree": 3, "disagree": 0}, "mean_difference": -0.03, "mean_absolute_difference_as_percent_of_the_mean_size": 19.1, "mean_absolute_difference_in_changes_between_members_as_percent_of_their_mean_size": 12.2}}}]}